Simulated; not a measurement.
{"formula": "CaAg2HgBr6", "space_group": "R3", "property": "spin–orbit splittings at the band edges", "method": {"name": "r²SCAN with spin–orbit coupling", "program": "dft", "known_error": "In our tests on 11 semiconductors with no atom heavier than tellurium, r²SCAN's split-off energies were typically 5% under the measured ones (in Carrier and Wei, arXiv:cond-mat/0403409), while its gaps are usually too narrow, and its spin splittings have had only one test against measurement (Sakano et al., arXiv:1205.3005)."}, "notes": ["The bands, and so the gap, were made self-consistent with spin–orbit coupling, with no atom moved.", "The remaining notes are on the crystal's structure and ground state.", "r²SCAN+rVV10 puts Cu's and Ag's filled d levels too high, so such a compound's gap is typically 1 to 2 eV too narrow, and can close."], "structure": {"cell": {"a": 7.112, "c": 19.467}, "sites": [["Ag", "3a", 0, 0, 0], ["Ag", "3a", 0, 0, 0.4985], ["Ca", "3a", 0, 0, 0.6895], ["Hg", "3a", 0, 0, 0.1928], ["Br", "9b", 0.0017, 0.6891, 0.0976], ["Br", "9b", 0.0136, 0.3469, 0.2616]], "relaxed_in": "r²SCAN+rVV10", "starting_structure": "a calculated one from the Alexandria database"}, "values": {"r²SCAN_gap_without_the_coupling_eV": 1.38, "r²SCAN_gap_with_the_coupling_eV": 1.38, "valence_top_at": "Γ", "conduction_bottom_at": "Γ", "valence_spin_splitting_meV": 0, "valence_spin_splitting_coefficient_α_eV_Å": 0.1, "conduction_spin_splitting_meV": 0, "conduction_spin_splitting_coefficient_α_eV_Å": "under 0.05"}, "ground_state": {"method": "r²SCAN+rVV10", "program": "dft", "energy_above_hull_meV_per_atom": 40, "magnetic_order": "none"}, "notes_on_the_results": {"notes": ["Without the coupling, neither edge is a threefold level that lies clear of the other bands, so no split-off energy is given.", "Spins at the valence edge: the band's two branches lie within 1 meV of each other. Near Γ they part by 2αk, with a linear coefficient α of 0.10 eV Å along [0 0 1] and next to nothing across it. The spins keep mostly to one axis, along [0 0 1]. Their component along it makes up 100% of their squared length, with each direction of k weighted by its splitting squared. Rashba's pattern makes up 0% of the spins' squared length, with the same weights.", "Spins at the conduction edge: the band's two branches lie within 1 meV of each other. Near Γ they have no splitting that is linear in k, or one with a coefficient under 0.05 eV Å. The fit gives about 0.024, which is too small to be resolved here."]}, "run_times": {"this_property": ["r²SCAN single point, 2 runs (10 atoms): 6 s (50 k-points) and 29 s (162 k-points) on 4 vCPUs.", "r²SCAN single point with band energies, 2 runs (10 atoms, 50 k-points): 14 s (bands at 3 k-points) and 31 s (bands at 40 k-points) on 4 vCPUs (Intel Xeon).", "r²SCAN+SOC single point with band energies (10 atoms, 50 k-points, with a search for the band edges over many further k-points): 54 s on 16 vCPUs (Intel Xeon).", "Together these used 20 vCPU-minutes."]}}